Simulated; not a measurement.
{"material": "AlN with Y on 16.7% of the cation sites, as a (0001) film at 0% biaxial strain", "wanted": "its permittivity, stiffness and piezoelectric constants", "series": ["AlN with 8 X on cation sites, in a cell of 48 formula units, as a film at 0% strain: the element X changes", "AlN with n Y on cation sites, in a cell of 48 formula units, as a film at 0% strain: the number n changes", "Wurtzites with 8 Y on cation sites, in a cell of 48 formula units, as a film at 0% strain: the host changes", "AlN with 8 Y on cation sites, in a cell of 48 formula units, as a film: the strain changes"], "method": "Plane-wave PAW DFT in our DFT code, at 0 K, in a neutral periodic cell of 48 formula units, Al40Y8N48, with a smooth cutoff centred at 570 eV (510 in HSE06). Structures were searched with the learned potential PET-MAD, and relaxed on the forces of r²SCAN+rVV10. The cations are in one fixed quasi-random arrangement. The film is a bulk cell with no surfaces, whose plane is held at this strain from the same composition's stress-free wurtzite phase (positive is tensile). Its height is free. Values in r²SCAN, PBEsol and LDA are each relaxed again in that functional, on its own lattice. Gaps are between the last filled and the first empty level on four k-points that include Γ, after a search for lower electronic states, and HSE06's are on the r²SCAN+rVV10 structures. Optical permittivities and Born charges are by perturbation theory, on k-points that our DFT code refines. The ions' harmonic response, the stiffness and the Berry phases are by finite differences on the k-point (¼, ¼, ¼).", "definitions": "Permittivities are relative and at fixed strain, stiffnesses are at fixed field, and piezoelectric constants are the proper ones. All are those of one domain, with no part from moving walls, hopping defects or a change of phase. Axis 3 is c, from a cation to the anion that it bonds along c, and the tensors are averaged about it. d33f = e33/C33 and e31f = e31 − e33·C13/C33 are a clamped film's, kt² = e33²/(e33² + ε₀·ε33·C33), and the sound speed is the longitudinal one at open circuit. Stiffnesses are the slopes of the stress in the strained state, and C13 is that of σ3. The effective polar frequency is that at which one vibration with all the Born charges' strength would give the ions' part of the permittivity. The shifts are means along axis 3, for a field or a strain along it, and linearity is tested only there. Coordinations are Hoppe's effective ones.", "known_errors": ["Mean errors of r²SCAN+rVV10 against measurements at room temperature, with marks that were set beforehand: undoped wurtzites' stiffness, 5% on 15 values (mark 10%); undoped wurtzites' piezoelectric constants, 17% on 6 values (mark 20%); undoped wurtzites' static permittivity, 8% on 5 values (mark 15%); AlScN's stiffness, 5% on 14 values (mark 10%) and 8% on 6 changes with doping (mark 50%); AlScN's piezoelectric constants e, 10% on 11 values (mark 20%) and 22% on 2 changes with doping (mark 50%); AlScN's piezoelectric constants d, 13% on 7 values (mark 30%); d33 in wurtzite alloys other than AlScN, 57% on 4 values (mark 30%), which misses; their gain in d33, 37% on 6 changes with doping (mark 50%); AlN alloys' coupling, 36% on 7 values (mark 30%) and 65% on 2 changes with doping (mark 50%), which misses; AlN alloys' sound speed, 6% on 5 values (mark 7%) and 20% on 3 changes with doping (mark 50%); AlN alloys' static permittivity, 19% on 8 values (mark 20%); wurtzites' optical permittivity, 12% on 11 values (mark 10%) and 37% on 5 changes with doping (mark 50%), which misses.", "For AlN and its alloys alone, the sizes were off by these amounts: static permittivity −35 to +15% (9 values); constants e −13 to +24% (14 values); constants d −22 to +28% (9 values); coupling −4 to +94% (7 values); stiffness −16 to +14% (19 values); optical permittivity −6 to −3% (3 values).", "Most alloys' measured values are films' or resonators', and laboratories differ by up to about half, so that error may not all be the method's. Strained films, GaN's piezoelectric constants and hosts other than AlN, GaN and ZnO weren't checked against measurements.", "Against denser k-meshes, in three alloys, the semilocal permittivities, stiffnesses and e33 moved by 0.2% at most, and the shears' e by under 2%.", "In 8 polar cells VASP, along our DFT code's patterns of shifts, differed on average by 12.6% in the ions' part of ε33, 1.2% in e33 and 0.3% in C33.", "In 12 nitride alloys, the standard deviation between two or three quasi-random arrangements was 0 to 8% in e33, 1 to 12% in d33f and 0 to 5% in ε33."], "phases": {"wurtzite": {"static_permittivity_33": {"r²SCAN+rVV10": 11.35, "r²SCAN": 11.4, "PBEsol": 12.12, "LDA": 11.83}, "static_permittivity_11": {"r²SCAN+rVV10": 9.15, "r²SCAN": 9.17, "PBEsol": 9.68, "LDA": 9.48}, "optical_permittivity_33": {"r²SCAN+rVV10": 4.85, "r²SCAN": 4.83, "PBEsol": 5.31, "LDA": 5.22}, "optical_permittivity_11": {"r²SCAN+rVV10": 4.72, "r²SCAN": 4.7, "PBEsol": 5.14, "LDA": 5.07}, "e33_C_per_m2": {"r²SCAN+rVV10": 1.79, "r²SCAN": 1.74, "PBEsol": 1.91, "LDA": 1.98}, "e31_C_per_m2": {"r²SCAN+rVV10": -0.74, "r²SCAN": -0.72, "PBEsol": -0.77, "LDA": -0.81}, "e15_C_per_m2": {"r²SCAN+rVV10": -0.4, "r²SCAN": -0.38, "PBEsol": -0.41, "LDA": -0.43}, "d33f_pm_per_V": {"r²SCAN+rVV10": 6.15, "r²SCAN": 5.98, "PBEsol": 7.18, "LDA": 7.13}, "e31f_C_per_m2": {"r²SCAN+rVV10": -1.47, "r²SCAN": -1.41, "PBEsol": -1.62, "LDA": -1.69}, "thickness_coupling_kt2_percent": {"r²SCAN+rVV10": 9.9, "r²SCAN": 9.3, "PBEsol": 11.3, "LDA": 11.9}, "C33_GPa": {"r²SCAN+rVV10": 291, "r²SCAN": 291, "PBEsol": 265, "LDA": 278}, "C11_GPa": {"r²SCAN+rVV10": 317, "r²SCAN": 317, "PBEsol": 298, "LDA": 312}, "C12_GPa": {"r²SCAN+rVV10": 140, "r²SCAN": 137, "PBEsol": 136, "LDA": 144}, "C13_GPa": {"r²SCAN+rVV10": 119, "r²SCAN": 116, "PBEsol": 117, "LDA": 124}, "C44_GPa": {"r²SCAN+rVV10": 96, "r²SCAN": 97, "PBEsol": 89, "LDA": 92}, "sound_speed_along_c_km_per_s": {"r²SCAN+rVV10": 9.3, "r²SCAN": 9.29, "PBEsol": 8.97, "LDA": 9.1}, "gap_eV": {"r²SCAN+rVV10": 3.88, "r²SCAN": 3.9, "PBEsol": 3.26, "LDA": 3.41, "HSE06": 4.65}, "lattice_constants_A": {"r²SCAN+rVV10": [3.224, 5.074], "r²SCAN": [3.228, 5.084], "PBEsol": [3.23, 5.072], "LDA": [3.206, 5.03]}, "what_explains_them_in_r²SCAN+rVV10": {"c_over_a": 1.574, "mean_u": 0.3868, "least_and_most_buckling_of_a_column_A": [0.19, 0.69], "volume_per_cation_site_A3": 22.84, "density_g_per_cm3": 3.731, "by_element": {"Al": {"coordination": 4.0, "bond_A": 1.907, "bader_charge_e": 2.49, "born_charge_11_33_e": [2.57, 2.7], "shift_against_N_pm_per_MV_per_cm": 0.25, "shift_against_N_pm_per_percent_of_strain": 0.87}, "Y": {"coordination": 4.0, "bond_A": 2.208, "bader_charge_e": 1.97, "born_charge_11_33_e": [3.21, 3.41], "shift_against_N_pm_per_MV_per_cm": 0.45, "shift_against_N_pm_per_percent_of_strain": 2.42}, "N": {"coordination": 3.7, "bond_A": 1.924, "bader_charge_e": -2.4, "born_charge_11_33_e": [-2.68, -2.82]}}, "mean_stress_in_the_plane_GPa": 0.0, "effective_polar_frequency_11_33_per_cm": [600, 520], "ions'_part_of_the_permittivity_33": {"linear": 6.5, "between fields of ±1 MV/cm": 6.49}, "with_the_ions_clamped": {"e33_C_per_m2": -0.5, "C33_GPa": 408}, "ions'_part_of_e33_C_per_m2": {"linear": 2.29, "between strains of ±0.5%": 2.29}}}}, "changes": {"from": "AlN with Y on 16.7% of the cation sites, stress-free", "the wurtzite phase's static permittivity along c": {"r²SCAN+rVV10": 0.0, "r²SCAN": 0.0, "PBEsol": 0.0, "LDA": 0.0, "methods_agree_on_the_sign": "too close to tell"}, "the wurtzite phase's e33, in C/m²": {"r²SCAN+rVV10": 0.0, "r²SCAN": 0.0, "PBEsol": 0.0, "LDA": 0.0, "methods_agree_on_the_sign": "too close to tell"}, "the wurtzite phase's d33 with its plane clamped, in pm/V": {"r²SCAN+rVV10": 0.0, "r²SCAN": 0.0, "PBEsol": 0.0, "LDA": 0.01, "methods_agree_on_the_sign": "too close to tell"}, "the wurtzite phase's thickness coupling kt², in %": {"r²SCAN+rVV10": 0.0, "r²SCAN": 0.0, "PBEsol": 0.0, "LDA": 0.1, "methods_agree_on_the_sign": "too close to tell"}, "the wurtzite phase's C33, in GPa": {"r²SCAN+rVV10": 0, "r²SCAN": 0, "PBEsol": 0, "LDA": 0, "methods_agree_on_the_sign": "too close to tell"}}, "r²SCAN+rVV10_structure_of_the_wurtzite_phase": {"cell_A": [[9.672, 0.0, 0.0], [0.0, 11.168, 0.0], [0.0, 0.0, 10.149]], "fractional_positions": {"Al": "0.0029 0.0005 0.9996; 0.1618 0.2469 0.9977; 0.9967 0.1613 0.2474; 0.1612 0.4080 0.2453; 0.9920 0.0001 0.5006; 0.1537 0.2511 0.4975; 0.9965 0.1660 0.7492; 0.1608 0.4084 0.7540; 0.0098 0.5050 0.9950; 0.1577 0.7557 0.0033; 0.0044 0.6759 0.2492; 0.1557 0.9249 0.2471; 0.9937 0.4997 0.5085; 0.1520 0.7582 0.5025; 0.9950 0.6686 0.7502; 0.1555 0.9218 0.7550; 0.3276 0.9993 0.0019; 0.4990 0.2518 0.0067; 0.3283 0.1753 0.2445; 0.5092 0.4003 0.2501; 0.5064 0.2434 0.4932; 0.3280 0.1578 0.7533; 0.3299 0.4895 0.0147; 0.4967 0.7534 0.9982; 0.5049 0.9266 0.2545; 0.5110 0.7552 0.5120; 0.4990 0.9195 0.7511; 0.8333 0.2518 0.9929; 0.6712 0.1596 0.2561; 0.6756 0.9967 0.5028; 0.8332 0.2494 0.5071; 0.6678 0.1631 0.7425; 0.8411 0.4193 0.7540; 0.6652 0.4998 0.9993; 0.8457 0.7509 0.9966; 0.8410 0.9200 0.2553; 0.6780 0.5006 0.5130; 0.8351 0.7491 0.5081; 0.6770 0.6730 0.7546; 0.8418 0.9144 0.7469", "Y": "0.3302 0.0049 0.4899; 0.5068 0.3998 0.7489; 0.3268 0.6726 0.2376; 0.3287 0.4896 0.4784; 0.3258 0.6713 0.7480; 0.6698 0.0025 0.9926; 0.8466 0.4125 0.2469; 0.6697 0.6744 0.2464", "N": "0.9972 0.0045 0.1876; 0.1566 0.2463 0.1851; 0.9935 0.1632 0.4397; 0.1284 0.4053 0.4287; 0.9972 0.0056 0.6888; 0.1622 0.2444 0.6906; 0.9976 0.1652 0.9373; 0.1669 0.4111 0.9433; 0.0300 0.5193 0.1790; 0.1464 0.7708 0.1853; 0.9962 0.6631 0.4411; 0.1395 0.9130 0.4315; 0.0042 0.5011 0.6979; 0.1374 0.7663 0.6875; 0.0044 0.6660 0.9362; 0.1648 0.9192 0.9443; 0.3302 0.0064 0.2020; 0.5056 0.2375 0.1932; 0.3277 0.1988 0.4288; 0.5333 0.4045 0.4435; 0.3253 0.9938 0.7076; 0.4947 0.2136 0.6754; 0.3324 0.1673 0.9451; 0.4951 0.4168 0.9637; 0.3363 0.4698 0.2094; 0.4994 0.7795 0.1773; 0.3320 0.6920 0.4690; 0.5232 0.9104 0.4405; 0.3159 0.4840 0.6923; 0.5228 0.7608 0.6966; 0.3274 0.6602 0.9787; 0.4778 0.9100 0.9346; 0.6728 0.9987 0.2104; 0.8312 0.2267 0.1792; 0.6734 0.1616 0.4451; 0.8341 0.4149 0.4658; 0.6731 0.9974 0.7000; 0.8326 0.2516 0.6951; 0.6620 0.1933 0.9261; 0.8399 0.4204 0.9487; 0.6533 0.4896 0.1818; 0.8556 0.7643 0.1825; 0.6699 0.6641 0.4645; 0.8349 0.9123 0.4462; 0.6879 0.5114 0.7006; 0.8369 0.7518 0.6944; 0.6696 0.6701 0.9494; 0.8576 0.9076 0.9312"}}, "run_times": ["one phase's search with PET-MAD, and its r²SCAN+rVV10 relaxations in our DFT code (96 atoms): 133 s on 4 vCPUs (AMD EPYC).", "one phase's search with PET-MAD, and its r²SCAN+rVV10 relaxations in our DFT code (96 atoms): 184 s on 8 vCPUs (AMD EPYC).", "one phase's r²SCAN+rVV10 relaxations in our DFT code as a clamped film, with starts and steps from PET-MAD (96 atoms): 106 s on 8 vCPUs (AMD EPYC).", "r²SCAN+rVV10 relaxations and responses to fields and strains, for 1 phase, in our DFT code (96 atoms): 692 s on 16 vCPUs (AMD EPYC).", "the phases relaxed again in r²SCAN, in our DFT code, with steps from PET-MAD (96 atoms): 125 s on 8 vCPUs (Intel Xeon).", "r²SCAN relaxations and responses to fields and strains, for 1 phase, in our DFT code (96 atoms): 862 s on 16 vCPUs (AMD EPYC 9755).", "the phases relaxed again in PBEsol, in our DFT code, with steps from PET-MAD (96 atoms): 48 s on 8 vCPUs (AMD EPYC).", "PBEsol relaxations and responses to fields and strains, for 1 phase, in our DFT code (96 atoms): 369 s on 16 vCPUs (Intel Xeon 6975P-C).", "the phases relaxed again in LDA, in our DFT code, with steps from PET-MAD (96 atoms): 71 s on 8 vCPUs (AMD EPYC).", "LDA relaxations and responses to fields and strains, for 1 phase, in our DFT code (96 atoms): 206 s on 16 vCPUs (AMD EPYC).", "HSE06 single points in our DFT code, with a search for lower electronic states (96 atoms): 220 s on 16 vCPUs (Intel Xeon)."]}